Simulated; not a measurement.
{"formula": "Pd4Pt3Ga", "space_group": "C2/m", "property": "electric field gradients and quadrupole couplings", "method": {"name": "r²SCAN", "program": "our DFT code", "known_error": "These runs use's own PAW data, which differ from the ground state's."}, "notes": ["The gradients are for atoms at rest. Vzz is the tensor's principal value of largest size. A coupling is the size of eQVzz/h, for the isotope's tabulated quadrupole moment Q (Stone, IAEA, INDC(NDS)-0833, 2021). A site's number counts its element's sites in the structure's order.", "Spin–orbit coupling is left out, which can move the gradients at and beside Pt. In our tests it moved some heavy elements' by next to nothing, and Bi's in Bi₂Se₃ by over half."], "caution": "Some of these results are doubtful; see the notes after them.", "values": {"sites": {"Pd1": {"Vzz_1e21_V_per_m2": 2.29, "asymmetry": 0.17, "isotope": "105Pd", "quadrupole_coupling_size_MHz": 36.5, "highest_NQR_line_MHz": 10.9}, "Pd2": {"Vzz_1e21_V_per_m2": 1.87, "asymmetry": 0.17, "isotope": "105Pd", "quadrupole_coupling_size_MHz": 29.8, "highest_NQR_line_MHz": 8.88}, "Pt1": {"Vzz_1e21_V_per_m2": 6.24, "asymmetry": 0.94, "Vzz_axis": "at 36° to its shortest bond (to Pd)"}, "Pt2": {"Vzz_1e21_V_per_m2": -4.42, "asymmetry": 0.09, "Vzz_axis": "at 39° to its shortest bond (to Pd)"}, "Ga": {"Vzz_1e21_V_per_m2": 1.71, "asymmetry": 0.45, "isotope": "69Ga", "quadrupole_coupling_size_MHz": 7.05, "highest_NQR_line_MHz": 3.64}}}, "structure": {"cell": {"a": 8.707, "b": 3.931, "c": 7.818, "beta": 116.9}, "sites": [["Pd", "4i", 0.2469, 0, 0.3759], ["Pd", "4i", 0.2486, 0, 0.87], ["Pt", "2a", 0, 0, 0], ["Pt", "4i", 0.4976, 0, 0.2556], ["Ga", "2c", 0, 0, 0.5]], "relaxed_in": "r²SCAN", "starting_structure": "a calculated one from the Alexandria database"}, "ground_state": {"method": "r²SCAN", "program": "our DFT code", "energy_above_hull_meV_per_atom": 35, "magnetic_order": "none"}, "notes_on_the_results": {"notes": ["By Löwdin's projections in our DFT code, Pt1's d orbitals hold 9.00 electrons, and dxy + dx²−y² − (dxz + dyz)/2 − dz² is +0.04, with z along the axis of Vzz; Pt2's d orbitals hold 9.03 electrons, and dxy + dx²−y² − (dxz + dyz)/2 − dz² is −0.03, with z along the axis of Vzz. These counts move charge from anions to cations, so they compare only between sites with like neighbours, and to about 0.03 electron. A positive imbalance makes Vzz more positive, but uneven p orbitals, which aren't counted, often outweigh it.", "The gradient at Pd1, Pd2, Pt1 and Pt2 is what is left of large parts that cancel. In our repeats of gradients over 0.3 × 10²¹ V/m² that passed our other checks, our DFT code's and VASP's sizes differed by over a quarter at 3 of 36 sites of Pd.", "At Pd1, Pd2 and Ga, a coarser mesh of k-points may change the gradient by up to a quarter, or by 0.04 × 10²¹ V/m² where it is small.", "We haven't compared a gradient at Pt1 and Pt2 with measurement, so the known error doesn't cover it.", "Where the asymmetry is near 1, Vzz's sign and axis say little."]}, "run_times": {"this_property": ["Our DFT code, r²SCAN single point with electric field gradients (8 atoms, 3,630 k-points): 73 s on 16 vCPUs (Intel Xeon).", "Our DFT code, r²SCAN single point with electric field gradients on a coarser k-mesh as a check (8 atoms, 1,728 k-points): 2.4 min on 4 vCPUs (Intel Xeon).", "Our DFT code, r²SCAN single point (8 atoms, 810 k-points): 18 s on 16 vCPUs (AMD EPYC).", "Together these used 34 vCPU-minutes."]}}